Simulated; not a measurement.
{"formula": "C18H20Ag2N8", "space_group": "P-1", "property": "electric field gradients and quadrupole couplings", "method": {"name": "r²SCAN+rVV10", "program": "dft", "known_error": "In our tests on 74 crystals, 83 quadrupole couplings of various elements lay typically 10% from the measured ones, and within 25% four times in five, though small ones can be far off."}, "notes": ["The gradients are for atoms at rest. Vzz is the tensor's principal value of largest size. A coupling is the size of eQVzz/h, for the isotope's tabulated quadrupole moment Q (Stone, IAEA, INDC(NDS)-0833, 2021). A site's number counts its element's sites in the structure's order.", "Our tests had no ²H, and no ¹⁴N in a molecule. Where water or a CH₃, NH₃ or NH₄ group turns, a measured coupling is an average, and can be far smaller.", "The remaining notes are on the crystal's structure and ground state.", "In a crystal of molecules, the gap in r²SCAN+rVV10 was typically 35 to 45% narrower than by G₀W₀ in our tests."], "caution": "Some of these results are doubtful; see the notes after them.", "structure": {"cell": {"a": 6.706, "b": 6.786, "c": 10.917, "alpha": 93.57, "beta": 96.48, "gamma": 70.72}, "sites": [["Ag", "2i", 0.2819, 0.0482, 0.4212], ["C", "2i", 0.0451, 0.6424, 0.0873], ["C", "2i", 0.1006, 0.2004, 0.5583], ["C", "2i", 0.146, 0.3013, 0.9862], ["C", "2i", 0.1918, 0.4432, 0.0737], ["C", "2i", 0.2283, 0.8068, 0.8244], ["C", "2i", 0.2163, 0.6345, 0.7311], ["C", "2i", 0.3928, 0.9304, 0.2563], ["C", "2i", 0.3958, 0.3822, 0.151], ["C", "2i", 0.5991, 0.4164, 0.3468], ["N", "2i", -0.0326, 0.2916, 0.6199], ["N", "2i", 0.4013, 0.4455, 0.2675], ["N", "2i", 0.4284, 0.8698, 0.1565], ["N", "2i", 0.4323, 0.7357, 0.8986], ["H", "2i", 0.0827, 0.7532, 0.1536], ["H", "2i", 0.1034, 0.8427, 0.8862], ["H", "2i", 0.0677, 0.6824, 0.6715], ["H", "2i", 0.262, 0.5361, 0.3018], ["H", "2i", 0.2591, 0.1461, 0.9778], ["H", "2i", 0.2148, 0.9498, 0.7777], ["H", "2i", 0.2235, 0.4954, 0.7788], ["H", "2i", 0.4425, 0.7746, 0.9911], ["H", "2i", 0.5829, 0.5611, 0.4007], ["H", "2i", 0.622, 0.2911, 0.4112]], "relaxed_in": "r²SCAN+rVV10", "starting_structure": "a measured one from the Crystallography Open Database"}, "values": {"sites": {"Ag": {"Vzz_1e21_V_per_m2": -34.5, "asymmetry": 0.06}, "C1": {"Vzz_1e21_V_per_m2": 3.26, "asymmetry": 0.19}, "C2": {"Vzz_1e21_V_per_m2": -6.01, "asymmetry": 0.0}, "C3": {"Vzz_1e21_V_per_m2": 3.16, "asymmetry": 0.16}, "C4": {"Vzz_1e21_V_per_m2": 2.17, "asymmetry": 0.83}, "C5": {"Vzz_1e21_V_per_m2": 3.27, "asymmetry": 0.19}, "C6": {"Vzz_1e21_V_per_m2": -0.97, "asymmetry": 0.63}, "C7": {"Vzz_1e21_V_per_m2": -6.02, "asymmetry": 0.01}, "C8": {"Vzz_1e21_V_per_m2": 2.87, "asymmetry": 0.5}, "C9": {"Vzz_1e21_V_per_m2": 3.3, "asymmetry": 0.14}, "N1": {"Vzz_1e21_V_per_m2": -8.14, "asymmetry": 0.01, "Vzz_axis": "towards a neighbouring C", "isotope": "14N", "quadrupole_coupling_size_MHz": 4.02, "highest_NQR_line_MHz": 3.03}, "N2": {"Vzz_1e21_V_per_m2": -6.23, "asymmetry": 0.55, "Vzz_axis": "at 85° to the line to its nearest atom, an H", "isotope": "14N", "quadrupole_coupling_size_MHz": 3.08, "highest_NQR_line_MHz": 2.73}, "N3": {"Vzz_1e21_V_per_m2": -8.06, "asymmetry": 0.01, "Vzz_axis": "towards a neighbouring C", "isotope": "14N", "quadrupole_coupling_size_MHz": 3.99, "highest_NQR_line_MHz": 3.0}, "N4": {"Vzz_1e21_V_per_m2": -6.55, "asymmetry": 0.45, "Vzz_axis": "at 89° to the line to its nearest atom, an H", "isotope": "14N", "quadrupole_coupling_size_MHz": 3.24, "highest_NQR_line_MHz": 2.79}, "H1": {"Vzz_1e21_V_per_m2": 2.83, "asymmetry": 0.08, "isotope": "2H", "quadrupole_coupling_size_MHz": 0.195, "highest_NQR_line_MHz": 0.151}, "H2": {"Vzz_1e21_V_per_m2": 2.73, "asymmetry": 0.06, "isotope": "2H", "quadrupole_coupling_size_MHz": 0.188, "highest_NQR_line_MHz": 0.144}, "H3": {"Vzz_1e21_V_per_m2": 2.78, "asymmetry": 0.02, "isotope": "2H", "quadrupole_coupling_size_MHz": 0.192, "highest_NQR_line_MHz": 0.145}, "H4": {"Vzz_1e21_V_per_m2": 2.66, "asymmetry": 0.22, "isotope": "2H", "quadrupole_coupling_size_MHz": 0.183, "highest_NQR_line_MHz": 0.148}, "H5": {"Vzz_1e21_V_per_m2": 2.88, "asymmetry": 0.08, "isotope": "2H", "quadrupole_coupling_size_MHz": 0.199, "highest_NQR_line_MHz": 0.153}, "H6": {"Vzz_1e21_V_per_m2": 2.58, "asymmetry": 0.03, "isotope": "2H", "quadrupole_coupling_size_MHz": 0.178, "highest_NQR_line_MHz": 0.135}, "H7": {"Vzz_1e21_V_per_m2": 2.71, "asymmetry": 0.03, "isotope": "2H", "quadrupole_coupling_size_MHz": 0.187, "highest_NQR_line_MHz": 0.142}, "H8": {"Vzz_1e21_V_per_m2": 2.73, "asymmetry": 0.22, "isotope": "2H", "quadrupole_coupling_size_MHz": 0.189, "highest_NQR_line_MHz": 0.152}, "H9": {"Vzz_1e21_V_per_m2": 2.7, "asymmetry": 0.06, "isotope": "2H", "quadrupole_coupling_size_MHz": 0.186, "highest_NQR_line_MHz": 0.142}, "H10": {"Vzz_1e21_V_per_m2": 2.63, "asymmetry": 0.04, "isotope": "2H", "quadrupole_coupling_size_MHz": 0.182, "highest_NQR_line_MHz": 0.139}}}, "ground_state": {"method": "r²SCAN+rVV10", "program": "dft", "energy_above_hull_meV_per_atom": 216, "magnetic_order": "none"}, "notes_on_the_results": {"notes": ["By Löwdin's projections, N1's p orbital along the axis of Vzz holds 1.48 electrons, and the two across it 1.17 each on average; N3's p orbital along the axis of Vzz holds 1.49 electrons, and the two across it 1.17 each on average; N4's p orbital along the axis of Vzz holds 1.56 electrons, and the two across it 1.24 each on average. These counts move charge from anions to cations, so they compare only between sites with like neighbours, and to about 0.03 electron. In our tests such counts followed large changes of a gradient, but not always those of about 10%.", "Where the asymmetry is near 1, Vzz's sign and axis say little.", "The remaining notes are on the crystal's structure and ground state.", "The crystal's relaxation moved far from the starting structure.", "Its volume ends 10% smaller and its cell's b ends 7% shorter than in the measured structure from which it began. The calculation leaves out thermal and zero-point expansion."]}, "run_times": {"this_property": ["r²SCAN+rVV10 single point with electric field gradients (48 atoms, 90 k-points): 21 s on 16 vCPUs (AMD EPYC).", "r²SCAN+rVV10 single point (48 atoms, 90 k-points): 47 s on 16 vCPUs (AMD EPYC).", "Together these used 18 vCPU-minutes."]}}